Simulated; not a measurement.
{"formula": "Pt2Si", "space_group": "P-62m", "property": "Bader charges", "method": {"name": "r²SCAN, with Bader's analysis of the density", "program": "our DFT code", "known_error": "In our tests on over 100 crystals, our DFT code's and VASP's mean charges of an element differed by 0.01 e in the median, and by about 0.3 e at most, in perchlorates, where our DFT code's match a calculation with all the electrons."}, "notes": ["Sites are numbered by element in the order of the structure's list, and are given only where an element's atoms differ by 0.05 e or more.", "A Bader charge is not an oxidation state: in a salt it's usually smaller, and in an alloy it also counts how the atoms share the space.", "Our own script averages the atoms' charges, and gives any maximum of the density on a bond between two like atoms of a non-metal or metalloid to those atoms.", "Electrons between the atoms, as in an electride, count as an atom's unless the density has a maximum there.", "The values leave out spin–orbit coupling.", "The remaining notes are on the crystal's structure and ground state.", "A real form can lie above another if it is made at high pressure or temperature. DFT can also misrank two forms, as r²SCAN puts rutile above anatase, and hcp Co above bcc."], "structure": {"cell": {"a": 6.474, "c": 3.612}, "sites": [["Pt", "3f", 0.3813, 0, 0], ["Pt", "3g", 0.7238, 0, 0.5], ["Si", "1a", 0, 0, 0], ["Si", "2d", "1/3", "2/3", 0.5]], "relaxed_in": "r²SCAN", "starting_structure": "a calculated one from the Materials Project"}, "values": {"mean_charges_e": {"Pt": -0.72, "Si": 1.43}, "charges_of_unlike_sites_e": {"Pt1": -0.46, "Pt2": -0.97, "Si1": 1.31, "Si2": 1.5}, "mean_basin_volumes_Å3": {"Pt": 17.7, "Si": 8.4}}, "ground_state": {"method": "r²SCAN", "program": "our DFT code", "energy_above_hull_meV_per_atom": 122, "magnetic_order": "none"}, "notes_on_the_results": {"notes": ["The remaining notes are on the crystal's structure and ground state.", "The crystal lies 122 meV per atom above another structure of this formula, a measured one (COD 1539010) in space group I4/mmm."]}, "run_times": {"this_property": ["Our DFT code, r²SCAN single point with Bader charges (9 atoms, 896 k-points): 54 s on 4 vCPUs (AMD EPYC)."]}}